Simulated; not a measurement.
{"formula": "Co3CrSe4", "space_group": "P-43m", "property": "a calculation that gave no result", "of": {"calculation": "the electrons' response", "settings": {"functional": "hse06"}}, "method": {"name": "the electrons' response in HSE06, for the crystal as relaxed in r²SCAN", "program": "dft"}, "notes": ["The remaining notes are on the crystal's structure and ground state.", "r²SCAN's large moments can open a gap in a chalcogenide or pnictide of Fe, Co or Ni that is really a metal, as FeSe is, though a real gap may also be over twice as wide.", "r²SCAN can choose the wrong magnetic order, or give one to a crystal that really has none.", "r²SCAN puts the magnetic metals Cr, Fe and Co too low in energy beside many of their compounds, so this crystal's energy above the hull may be too high."], "caution": "The crystal's structure or ground state is in some doubt; see the notes after the results.", "structure": {"cell": {"a": 5.505}, "sites": [["Co", "3c", 0, 0.5, 0.5], ["Cr", "1b", 0.5, 0.5, 0.5], ["Se", "4e", 0.2465, 0.2465, 0.2465]], "relaxed_in": "r²SCAN", "starting_structure": "a calculated one from the Alexandria database"}, "ground_state": {"method": "r²SCAN", "program": "dft", "energy_above_hull_meV_per_atom": 123, "magnetic_order": "antiferromagnetic"}, "notes_on_the_results": {"notes": ["The electrons, or their response, did not reach self-consistency.", "The remaining notes are on the crystal's structure and ground state.", "In its magnetic order, a distortion strains the crystal by up to 2.1% and shifts atoms by up to 0.05 Å, which is averaged out in the structure that is given."]}, "run_times": {"this_calculation": ["HSE06 single point (16 atoms, 24 k-points, spin-polarised): 2.1 min on 16 vCPUs (Intel Xeon).", "HSE06 DFPT permittivity and Born charges with their ground state, stopped by an error, 2 runs (16 atoms, 24 k-points, spin-polarised): 55 to 62 min each on 32 vCPUs (Intel Xeon).", "Together these used 63 vCPU-hours."]}}